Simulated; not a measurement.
{"formula": "GdBi4O8", "space_group": "Cm", "property": "lattice thermal conductivity", "of": {"temperature_K": 300}, "method": {"name": "harmonic phonons by finite displacements in r²SCAN", "program": "Our DFT code for the forces and phonopy 4.13 for the interpolation, with our own scripts for the force constants and sums", "known_error": "In our tests of r²SCAN, 11 of 136 crystals with a measured structure had an imaginary mode, and in 7 crystals whose lowest mode was at 20i to 73i cm⁻¹, VASP's lay within 9 cm⁻¹ of it."}, "notes": ["Its magnetic state has less symmetry than its space group, as has any distortion that comes with it, which can split modes, and where it makes two kinds of one named point, the softer is listed.", "The electrons are smeared by 0.15 eV, which weakens any anomaly that comes from the Fermi surface.", "The k-points can move a metal's low modes far: in our tests a denser mesh raised one by half in one metal, and made a large imaginary one real in another.", "Wavevectors q are in the reciprocal axes of the conventional cell.", "The vibrations are calculated without spin–orbit coupling, which can shift them with such heavy atoms.", "The remaining notes are on the crystal's structure and ground state.", "The ground state's two gaps alone don't show whether spin–orbit coupling has inverted the bands.", "Without a U, r²SCAN can turn an insulating oxide or halide with moments into a metal.", "r²SCAN can choose the wrong magnetic order in a metal."], "caution": "Some of these results are doubtful; see the notes after them.", "structure": {"cell": {"a": 13.499, "b": 3.713, "c": 9.882, "beta": 120.76}, "sites": [["Gd", "2a", 0, 0, 0], ["Bi", "2a", 0.1596, 0, 0.745], ["Bi", "2a", 0.3866, 0, 0.6293], ["Bi", "2a", 0.5451, 0, 0.359], ["Bi", "2a", 0.7721, 0, 0.1842], ["O", "2a", 0.1568, 0, 0.5128], ["O", "2a", 0.1887, 0, 0.0297], ["O", "2a", 0.3491, 0, 0.3372], ["O", "2a", 0.3925, 0, 0.8593], ["O", "2a", 0.5654, 0, 0.6393], ["O", "2a", 0.6041, 0, 0.1789], ["O", "2a", 0.9311, 0, 0.1724], ["O", "2a", 0.9808, 0, 0.7396]], "relaxed_in": "r²SCAN", "starting_structure": "a calculated one from the Materials Project"}, "values": {"conductivity_W_per_m_K": null}, "ground_state": {"method": "r²SCAN", "program": "our DFT code", "energy_above_hull_meV_per_atom": 111, "magnetic_order": "antiferromagnetic", "kind_of_order_is_decided_in_this_method": false}, "notes_on_the_results": {"notes": ["No conductivity was calculated, since the Boltzmann equation needs every phonon to be real.", "The imaginary modes weren't calculated again with more k-points, although too few can make one where the bands are steep.", "There are imaginary modes at 8 of the 8 wavevectors that were calculated. The lowest calculated mode is 505i cm⁻¹ at q = (1/2, 1/2, 1/2). It has 99% of its kinetic energy on O, and moves the atoms mostly along b. O moves furthest. So in r²SCAN the crystal would distort at 0 K, but that functional can invent such a mode in a magnetic metal. In our test it gave a stable ferromagnet (hcp Co) a mode of about 250i cm⁻¹ in two codes, where PBEsol has a real one at 266 cm⁻¹.", "The remaining notes are on the crystal's structure and ground state.", "The magnetic order is undecided, since the lowest states are too close to rank with confidence."]}, "run_times": {"this_property": ["Our DFT code, r²SCAN single point, 352 runs (spin-polarised): from 49 s (26 atoms, 120 k-points) to 11 min (52 atoms, 60 k-points) on 16 vCPUs (AMD EPYC), summing to 17 h.", "phonopy, phonon spectrum and thermal properties from given force constants (13 atoms): 3 s on 4 vCPUs (AMD EPYC).", "phonopy, phonon density of states from given force constants (13 atoms): 2 s on 4 vCPUs (AMD EPYC).", "Together these used 278 vCPU-hours."]}}